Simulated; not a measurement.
{"formula": "RhSi3P3", "space_group": "P2_1", "property": "electronic permittivity and Born charges", "method": {"name": "HSE06 perturbation theory, with the ions held, on the structure from r²SCAN", "program": "dft", "known_error": "In our tests of HSE06 on 19 crystals without moments, the electronic permittivity was typically 2% from the measured one, and at worst 35% too low."}, "notes": ["The indices and the reflectance, at normal incidence, hold well below the gap and above the vibrations, and the polarisability is by Clausius and Mossotti's relation. A single permittivity is a mean over directions, and the single index and the reflectance follow from the mean electronic permittivity. The principal indices are listed lowest first, and the birefringence is their spread.", "Tensors have x along a and y in the plane of a and b, and a Born tensor is that of the atom at its site's listed position, with a row for each direction of the field. An element's sites are numbered in the structure's order.", "The structure's stability wasn't tested in HSE06.", "The remaining notes are on the crystal's structure and ground state.", "The gap in r²SCAN is typically 20 to 30% too narrow, by our tests."], "caution": "Some of these results are doubtful; see the notes after them.", "structure": {"cell": {"a": 6.065, "b": 5.865, "c": 13.061, "beta": 90.02}, "sites": [["Rh", "2a", 0.012, 0, 0.3795], ["Rh", "2a", 0.4849, 0.0705, 0.8796], ["Si", "2a", 0.0626, 0.531, 0.9299], ["Si", "2a", 0.0849, 0.3751, 0.4515], ["Si", "2a", 0.1604, 0.5019, 0.1821], ["Si", "2a", 0.3739, 0.9655, 0.715], ["Si", "2a", 0.3719, 0.9456, 0.4279], ["Si", "2a", 0.4683, 0.9487, 0.1727], ["P", "2a", 0.0305, 0.1123, 0.6747], ["P", "2a", 0.1133, 0.1436, 0.9267], ["P", "2a", 0.1304, 0.1136, 0.2111], ["P", "2a", 0.3589, 0.5785, 0.6814], ["P", "2a", 0.4034, 0.6869, 0.9476], ["P", "2a", 0.4386, 0.5535, 0.4301]], "relaxed_in": "r²SCAN", "starting_structure": "a guess, made by putting other elements into another crystal's structure, and relaxing or resizing it with learned potentials"}, "values": {"electronic_permittivity": 13.9, "refractive_index": 3.73, "principal_refractive_indices": [3.691, 3.71, 3.776], "birefringence": 0.085, "reflectance_below_the_gap": 0.333, "electronic_polarisability_Å3_per_formula_unit": 22.5, "electronic_permittivity_tensor": [[13.6, 0, -0.1], [0, 13.8, 0], [-0.1, 0, 14.2]], "born_charges_e": [{"site": "Rh1", "mean": -3.72, "tensor": [[-3.93, 0.32, 0.76], [0.48, -4.22, 0.09], [0.61, 0.19, -3.02]]}, {"site": "Rh2", "mean": -3.74, "tensor": [[-3.76, 0.57, -0.7], [0.55, -4.28, -0.25], [-0.55, -0.22, -3.18]]}, {"site": "Si1", "mean": 1.6, "tensor": [[1.57, -0.06, 0.46], [-0.01, 1.52, 0.16], [0.32, 0.06, 1.71]]}, {"site": "Si2", "mean": 2.52, "tensor": [[2.55, 0.29, -0.36], [0.41, 2.6, -0.32], [-0.07, -0.55, 2.41]]}, {"site": "Si3", "mean": 2.11, "tensor": [[2.09, -0.38, 0.05], [-0.16, 2.3, -0.34], [0.08, -0.14, 1.95]]}, {"site": "Si4", "mean": 2.24, "tensor": [[2.06, -0.33, -0.2], [-0.2, 2.3, 0.08], [-0.02, 0.06, 2.36]]}, {"site": "Si5", "mean": 2.35, "tensor": [[2.31, 0.04, 0.21], [0.11, 2.67, -0.08], [-0.02, 0, 2.06]]}, {"site": "Si6", "mean": 1.95, "tensor": [[1.92, 0.26, -0.01], [0.08, 1.94, 0.07], [-0.12, -0.07, 2.0]]}, {"site": "P1", "mean": -0.97, "tensor": [[-0.96, 0.31, 0.02], [0.26, -0.74, 0.29], [-0.08, 0.06, -1.22]]}, {"site": "P2", "mean": -0.65, "tensor": [[-0.41, -0.57, 0.23], [-0.36, -0.57, 0.03], [0.25, -0.02, -0.97]]}, {"site": "P3", "mean": -0.84, "tensor": [[-0.89, -0.04, -0.23], [0.19, -0.81, -0.01], [-0.39, -0.25, -0.82]]}, {"site": "P4", "mean": -0.92, "tensor": [[-0.64, 0.34, -0.42], [0.41, -0.95, 0], [-0.42, -0.05, -1.18]]}, {"site": "P5", "mean": -0.19, "tensor": [[-0.25, -0.14, 0.36], [-0.16, -0.03, 0.22], [0.54, 0.21, -0.3]]}, {"site": "P6", "mean": -1.73, "tensor": [[-1.67, -0.04, -0.17], [0.05, -1.73, 0.13], [-0.13, 0.19, -1.8]]}]}, "ground_state": {"method": "r²SCAN", "program": "dft", "energy_above_hull_meV_per_atom": 26, "magnetic_order": "none"}, "notes_on_the_results": {"notes": ["Those differ slightly, which adds to the error of any difference between the runs, and can by itself fail a check.", "The field's first k-mesh was too coarse, so HSE06's response is from a finer one.", "Where the gap without exact exchange is narrow or closed, as it is here, HSE06's electronic permittivity can be far off.", "The remaining notes are on the crystal's structure and ground state.", "The crystal lies 26 meV per atom above another structure of this formula, one from our own calculations in space group Cm."]}, "run_times": {"this_property": ["HSE06 single point (28 atoms, 12 k-points): 47 s on 16 vCPUs (Intel Xeon).", "HSE06 DFPT permittivity and Born charges with their ground state (28 atoms, 12 k-points): 12 min on 32 vCPUs (Intel Xeon).", "r²SCAN DFPT permittivity and Born charges with their ground state (28 atoms, 12 k-points): 2.0 min on 16 vCPUs (Intel Xeon).", "r²SCAN DFPT permittivity and Born charges with their ground state (28 atoms, 32 k-points, further k-points of its own for the field's response): 67 s on 16 vCPUs (AMD EPYC).", "HSE06 DFPT permittivity and Born charges with their ground state (28 atoms, 50 k-points, further k-points of its own for the field's response): 13 min on 32 vCPUs (Intel Xeon).", "Together these used 14 vCPU-hours."]}}